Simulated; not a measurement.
{"formula": "CaMgSi2O6", "space_group": "C2/c", "property": "the elastic constants, and the bulk, shear and Young's moduli", "method": {"name": "small strains, starting from the crystal as relaxed in PBE", "program": "our DFT code", "run_in": "PBE", "as_run": ["Our DFT code strained the relaxed crystal, in PBE."], "by_quantity": ["bulk modulus: PBE, Hill's mean"], "in_general": "The cell is strained slightly along each independent direction, its atoms are relaxed, and the elastic constants are read from the stresses, in the ground state's own method and magnetic order. The moduli are Hill's means for a dense polycrystal at 0 K. They say how a perfect crystal gives at first, and nothing of when it yields or breaks. Our DFT code, VASP or ABINIT gives the forces and stresses, and our own scripts fit the constants to them. Outside our DFT code they also relax the atoms, and they correct VASP's stress for its cutoff."}, "notes": ["Our DFT code strained the relaxed crystal, in PBE."], "structure": {"cell": {"a": 9.888, "b": 9.025, "c": 5.329, "beta": 106.43}, "sites": [["Ca", "4e", 0, 0.2009, 0.25], ["Mg", "4e", 0, 0.5927, 0.25], ["Si", "8f", 0.2138, 0.0932, 0.7671], ["O", "8f", 0.1155, 0.4119, 0.1428], ["O", "8f", 0.1372, 0.249, 0.679], ["O", "8f", 0.1501, 0.0156, -0.0018]], "relaxed_in": "PBE", "starting_structure": "a measured one from the Crystallography Open Database"}, "values": {"bulk_modulus_in_GPa": 98, "shear_modulus_in_GPa": 63, "Young's_modulus_in_GPa": 155}, "notes_on_the_results": {"notes": ["Elastic constants in GPa (atoms relaxed under strains of about 1%, x along a and y in the plane of a and b): C₁₁ = 183, C₁₂ = 62.0, C₁₃ = 50.1, C₂₂ = 159, C₂₃ = 55.5, C₃₃ = 250, C₄₄ = 72.9, C₅₅ = 49.1, C₆₆ = 62.2, C₁₅ = 24.0, C₂₅ = 14.3, C₃₅ = 22.9, C₄₆ = 8.0.", "A polycrystal, by Hill's mean: bulk modulus 97.8 GPa, shear modulus 62.7 GPa, Young's modulus 155 GPa, Poisson's ratio 0.24."]}, "run_times": {"this_calculation": ["Our DFT code, PBE relaxation in a fixed cell for the elastic constants, 9 runs (20 atoms, 90 k-points): from 12 s to 34 s (both of those: 7 steps) on 16 vCPUs, summing to 3.2 min."]}}